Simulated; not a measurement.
{"formula": "KN3", "space_group": "I4/mcm", "property": "spin–orbit splittings at the band edges", "method": {"name": "r²SCAN with spin–orbit coupling", "program": "dft", "known_error": "In our tests on 11 semiconductors with no atom heavier than tellurium, r²SCAN's split-off energies were typically 5% under the measured ones (in Carrier and Wei, arXiv:cond-mat/0403409), while its gaps are usually too narrow, and its spin splittings have had only one test against measurement (Sakano et al., arXiv:1205.3005)."}, "notes": ["The bands, and so the gap, were made self-consistent with spin–orbit coupling, with no atom moved.", "The crystal has an inversion, which with time reversal keeps every level twofold, so no band's spins are split.", "Coordinates of k are in the reciprocal axes of the conventional cell.", "The remaining notes are on the crystal's structure and ground state.", "r²SCAN makes azides too stable beside N₂. So an azide can seem stable though the real one would release energy by giving off N₂.", "The gap in r²SCAN is typically 20 to 30% too narrow, by our tests."], "structure": {"cell": {"a": 6.101, "c": 7.018}, "sites": [["K", "4a", 0, 0, 0.25], ["N", "4d", 0, 0.5, 0], ["N", "8h", 0.1363, 0.6363, 0]], "relaxed_in": "r²SCAN", "starting_structure": "a measured one from the Crystallography Open Database"}, "values": {"r²SCAN_gap_without_the_coupling_eV": 4.67, "r²SCAN_gap_with_the_coupling_eV": 4.67, "valence_top_at": "zone-boundary point k = (0, 0, 1)", "conduction_bottom_at": "zone-boundary point k = (0, 0, 1)", "valence_spin_splitting_meV": 0, "valence_spin_splitting_coefficient_α_eV_Å": 0, "conduction_spin_splitting_meV": 0, "conduction_spin_splitting_coefficient_α_eV_Å": 0}, "ground_state": {"method": "r²SCAN", "program": "dft", "energy_above_hull_meV_per_atom": 0, "magnetic_order": "none"}, "notes_on_the_results": {"notes": ["Without the coupling, neither edge is a threefold level that lies clear of the other bands, so no split-off energy is given."]}, "run_times": {"this_property": ["r²SCAN+SOC single point with band energies (8 atoms, 4×4×4 k-mesh, with a search for the band edges over many further k-points): 5 s on 16 vCPUs (AMD EPYC)."]}}